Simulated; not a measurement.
{"formula": "Pd3Te2Se6", "space_group": "R-3", "property": "optical response and colour of a metal", "method": {"name": "r²SCAN", "program": "dft", "known_error": "In our tests on 21 metals, its reflectance near 633 nm missed the measured one by 4 percentage points in the median, but by 19 to 28 in copper, TiN and AuAl₂, and in an earlier test by 38 in VN."}, "notes": ["The spectrum is that of independent particles, without local fields or spin–orbit coupling. The free electrons' damping isn't calculated, but taken as 0.1 eV. The transitions between bands are smeared by 0.1 eV, and their lifetimes, which would smooth peaks and dips, are left out.", "A reflectance is a flat surface's at normal incidence, and the colour is that of its mirror reflection in daylight. They and ε are means over polarisations. The film is free-standing and has that mean ε, and the sunlight is AM1.5G. The sphere is far smaller than the wavelength, and a value for a range is a mean over photon energy. The dip is the lowest clear local minimum from 390 to 750 nm, and its place is only rough.", "The lowest plasmon is taken as the first energy at which ε₁ rises through zero with an ε₂ under 2, or under 5 if that zero is sharp. The strongest peak of energy loss can lie far higher. Over 8 eV ε₁ often grazes zero, so the plasmon can be many eV wide, and another zero could have counted. Its energy hasn't been tested against measurement."], "values": {"unscreened_plasma_energy_of_free_electrons_eV": 3.02, "least_unscreened_plasma_energy_over_polarisations_eV": 2.68, "polarisation_of_plasmon_and_onset": "across c", "lowest_plasmon_eV": 19.0, "interband_onset_eV": null, "reflectance_percent": {"450 nm": 39, "550 nm": 43, "633 nm": 45, "650 nm": 44}, "permittivity_at_633_nm": {"ε1": 2.5, "ε2": 14}, "dip_in_reflectance": {"wavelength_nm": 460, "reflectance_percent": 39}, "interband_ε2": {"0.5 eV": 49, "0.75 eV": 23, "1 eV": 13, "1.25 eV": 16, "1.5 eV": 13, "2 eV": 14, "3 eV": 11, "5 eV": 5.1}, "colour_CIELAB": {"L*": 72, "a*": 1, "b*": 4, "C*": 4}, "sunlight_absorbed_by_an_opaque_piece_percent": 51, "daylight_through_a_10_nm_film_percent": 35, "width_of_hyperbolic_range_eV": 0.0, "absorption_of_a_small_sphere_in_water_um2_per_um3": {"400 to 700 nm": 18, "700 to 1350 nm": 9.4}, "mean_interband_ε2_from_800_to_2500_nm": 20}, "structure": {"cell": {"a": 9.139, "c": 10.695}, "sites": [["Pd", "9d", 0.5, 0, 0.5], ["Te", "6c", 0, 0, 0.1292], ["Se", "18f", 0.0257, 0.2712, 0.3685]], "relaxed_in": "r²SCAN", "starting_structure": "a calculated one, made by putting other elements into a structure from the Materials Project or the Crystallography Open Database and relaxing it with the learned potential PET-OMat"}, "ground_state": {"method": "r²SCAN", "program": "dft", "energy_above_hull_meV_per_atom": 64, "magnetic_order": "none"}, "notes_on_the_results": {"notes": ["The DFT code found the electrons' ground state again for the spectrum, with its own PAW datasets, at the structure that an earlier build had relaxed. The spectrum's ε₁ includes, at each photon energy, the part from the empty bands above those that are summed, and from the atoms' cores where their datasets allow that.", "The free electrons' plasma energy is 3.02 eV (3.2 across c and 2.7 along c). The plasmon is given for light polarised across c, where the crystal conducts best. That polarisation's ε₁ first rises through zero at 1.48 eV, but with an ε₂ of 9.3 that is too damped to count as a plasmon. The lowest zero that is sharp, or has little loss, is the plasmon at 19.00 eV.", "For light polarised across c, the ε₂ of the transitions between bands is already over 1 at 0.3 eV, the lowest energy that is looked at, so no onset is given. A clear window, in which it stays under 1 just above the plasmon, is looked for only where the plasmon lies under 5 eV.", "At 633 nm, by axis, ε is 4.3 + 12i across c and −1.0 + 20i along c. Depending on the polarisation, it reflects 40% across c and 54% along c, a contrast of 14 points.", "The absorption of a small sphere of it in water has no strong, clear peak between 0.5 and 5 eV, but rises to 54 μm² per μm³ by 5 eV. The sphere's plasmon needs ε₁ near −3.5 and a small ε₂.", "From 0.83 eV to 1.48 eV, ε₁ is negative for one polarisation and positive for another, and that is the widest of several such stretches. But to count as hyperbolic it has to be larger in size than ε₂ in both, and no such range is 0.05 eV wide. Within that stretch it comes nearest at 1.05 eV, where ε is −11 + 13i across c and 11 + 13i along c."]}, "run_times": {"this_property": ["r²SCAN single point with independent-particle optics (11 atoms, 250 k-points, 90 empty bands, k·p interpolation between the k-points): 66 s on 16 vCPUs (Intel Xeon)."]}}